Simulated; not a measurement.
{"film": "amorphous Ga–Zn oxide (Ga:Zn = 1:5)", "defect": "one added H", "method": "Plane-wave PAW DFT in VASP 6.6.1, with the potentials In_d, Ga_d_GW, Zn, O and H, at 450 eV, in a periodic amorphous cell of about 72 metal atoms, made self-consistent at the one k-point (¼, ¼, ¼). Each run begins with a rough one in PBEsol, which in a charged cell gives a BRMIX warning, as it starts from neutral atoms. Every run is a single point at a structure that r²SCAN relaxed in our DFT code, in a cell that a learned potential had quenched. A defect's structure is a minimum from a search about one site. It needn't be the lowest there, nor its charge the stable one. The cell has one defect for about 100 O, and a uniform background cancels any charge. Its O are matched to the perfect film's by the least movement, which also names any vacant site, and a distance from the defect is from the nearest of that site and its H. r²SCAN and LAK are meta-GGAs, and HSE06 is a screened hybrid. A quadrupole coupling, as NMR sees it, is C_Q = eQV_zz/h, where V_zz is the largest principal value in size of the electric field gradient at the nucleus, with the atoms at rest and no spin. η is that tensor's asymmetry, from 0 to 1, and near 1 the sign of C_Q means little. Q is 2.85783 for ²H, −25.58 for ¹⁷O, 772 for ¹¹⁵In, 107 for ⁷¹Ga and 122 for ⁶⁷Zn, in mb (Pyykkö, Mol. Phys. 116, 1328, 2018), the last good to 8%. The cores are frozen, so their polarisation is left out. The atoms described are any H, any hydroxyl's O, the nearest metal to any H on metal and, where electrons are trapped, the nearby metal or pair of metals whose spheres gain most s electrons in r²SCAN. Beside an H, those must also match the metals that hold the electrons in our DFT code. If that leaves no O or no metal, the most changed one is added, which is that within 4 Å whose 1s level the defect moves most, up or down. In, Ga and Zn count as bonded to O within 2.65, 2.35 and 2.5 Å, and to H within 2.45, 2.2 and 2.25, and H to O within 1.3.", "film's_making": "The film is modelled by 7 cubic, periodic and stoichiometric cells of 150 atoms, with no surface and no hydrogen of their own. A learned potential cooled each from a melt, at 30 K/ps from 1,900 to 700 K, at no pressure. Most compositions were cooled more slowly, but those like this one then tend to crystallise. 1 more of this film's cells was dropped for beginning to crystallise. r²SCAN relaxed the cells to zero pressure, though a cube keeps a shear stress of about 1 GPa, and aged them: it put a vacancy (neutral, and +2) or a proton at each O, or a hydride beside each metal atom, relaxed, undid that and relaxed again, and kept any form that was over 0.04 eV lower with no O–O or metal–metal bond. A wider search can still find lower ones. A sputtered or ALD film isn't made so, and its structure may differ.", "known_errors": "Against PySCF's r²SCAN with all electrons in 11 small molecules, the gradients at In, Ga and Zn were on average 10 to 12% too small with the usual potentials, and 2 to 4% with semicore ones, which free the next s and p shells. With either they were about 4% too small at O, and 3% too large at H. In four cells of amorphous InGaZnO₄, semicore potentials raised In's by 10%, Ga's by 9% and Zn's by 4%. No value here is corrected for that. In five defects' cells with the usual potentials, a cutoff of 600 eV or four k-points moved an element's in r²SCAN by under 1% on average. No larger cell was tried, and no second code has repeated a film.", "lab_check": "Against seven measured couplings of Zn, Ga and O in crystalline oxides and hydroxides, r²SCAN's median miss was 20%, which misses our bar of 15%, LAK's 20% and HSE06's 18%. r²SCAN's were 20 to 26% too small at three Ga, 43% at the one Zn, and up to 17% too large at three O. With semicore potentials, which we tried afterwards, its median miss was 18%. We found none at In or H, or in a film.", "series": "Quadrupole couplings: added H atoms in amorphous Ga–Zn oxide (Ga:Zn = 1:5)", "cell": {"name": "cell 6, site 91", "atoms_with_no_defect": "Ga12 Zn60 O78", "side_Å": 12.24, "film's_density_g/cm³": 5.27}, "charge": "−1", "hydrogen_is": "a hydroxyl", "atoms_within_4_Å_of_the_defect_or_described_below,_by_their_numbers_in_this_cell,_xyz_in_Å": "H 150: 0.00 0.00 0.00; O 91: -0.22 -0.66 -0.70; O 109: -0.08 1.42 1.24; Zn 41: -1.70 -1.85 -0.18; Zn 49: -0.80 0.08 2.44; Zn 36: 0.34 0.51 -2.66; Zn 44: 1.04 -2.13 -1.41; Zn 65: 1.14 2.68 0.24; O 111: 1.07 -0.64 2.67; Zn 29: -1.83 2.27 0.93; O 135: -1.97 -1.44 1.85; O 78: -2.99 0.77 0.47; O 92: 2.45 -2.04 0.22; O 112: -1.46 1.42 -2.49; O 144: 2.46 1.90 -0.90; Zn 37: -2.88 0.49 -1.51; Ga 7: 1.65 -2.21 1.86; O 115: 1.73 -0.89 -2.70; Zn 67: 1.81 1.40 2.52; O 132: -2.64 -1.54 -2.00; O 148: 0.04 3.83 -0.83; Zn 60: 3.82 -0.71 0.67; Ga 6: -1.26 3.21 -1.96; O 87: 0.44 -3.57 1.71; Zn 19: 0.07 -4.11 -0.34", "about_this_form": ["Its H is bonded as at charge +1, and metals nearby trap the two further electrons. Except in Ga-rich films with no In, such forms nearly always lie over their site's form at +1 in HSE06, even with the Fermi level at the conduction edge.", "The film doesn't go back once this defect is undone, so its changes include a lasting rearrangement."], "nuclei": [{"nucleus": "²H of atom 150", "is": "a hydroxyl's H", "neighbours_(and_how_many_O_each_metal_has)": "nearest O at 0.984 and 1.88 Å; its O has Zn at 1.97 Å (4 O), Zn at 2.06 Å (3 O), Zn at 2.36 Å (5 O)", "C_Q_MHz": {"r²SCAN": 0.238, "LAK": 0.237, "HSE06": 0.239}, "η": {"r²SCAN": 0.05, "LAK": 0.06, "HSE06": 0.05}}, {"nucleus": "¹⁷O of atom 91", "is": "a hydroxyl's O", "neighbours_(and_how_many_O_each_metal_has)": "Zn at 1.97 Å (4 O), Zn at 2.06 Å (3 O), Zn at 2.36 Å (5 O); H at 0.984 Å", "from_the_defect_Å": 0.98, "in_the_perfect_film": "Zn at 1.88 Å (4 O), Zn at 1.90 Å (4 O), Ga at 1.98 Å (5 O)", "moved_from_there_Å": 1.25, "in_the_perfect_film_in_r²SCAN": {"C_Q_MHz": 3.54, "η": 0.44}, "C_Q_MHz": {"r²SCAN": -5.62, "LAK": -5.81, "HSE06": -5.74}, "η": {"r²SCAN": 0.52, "LAK": 0.48, "HSE06": 0.53}}, {"nucleus": "⁶⁷Zn of atom 19", "is": "a metal with a share of the trapped electrons", "neighbours": "O at 1.94, 2.07 and 2.16 Å; nearest metal Zn at 2.45 Å", "from_the_defect_Å": 4.13, "in_the_perfect_film": "O at 1.95, 1.95, 1.99 and 2.07 Å; nearest metal Zn at 2.82 Å", "moved_from_there_Å": 0.29, "s_electrons_gained_in_r²SCAN": 0.07, "in_the_perfect_film_in_r²SCAN": {"C_Q_MHz": 16.6, "η": 0.63}, "C_Q_MHz": {"r²SCAN": -21.7, "LAK": -22.7, "HSE06": -22.9}, "η": {"r²SCAN": 0.92, "LAK": 0.9, "HSE06": 0.9}}, {"nucleus": "⁶⁷Zn of atom 44", "is": "a metal with a share of the trapped electrons", "neighbours": "O at 1.92, 2.06 and 2.15 Å; nearest metal Zn at 2.45 Å", "from_the_defect_Å": 2.76, "in_the_perfect_film": "O at 1.87, 1.88, 2.01 and 2.14 Å; nearest metal Zn at 2.76 Å", "moved_from_there_Å": 0.48, "s_electrons_gained_in_r²SCAN": 0.06, "in_the_perfect_film_in_r²SCAN": {"C_Q_MHz": 34.4, "η": 0.73}, "C_Q_MHz": {"r²SCAN": -26.3, "LAK": -27.3, "HSE06": -28.3}, "η": {"r²SCAN": 0.55, "LAK": 0.53, "HSE06": 0.52}}], "other_atoms_within_4_Å": {"columns": "the atom (and its neighbours), its distance from the defect in Å, C_Q in MHz in the perfect film in r²SCAN, the same here in r²SCAN, LAK and HSE06, and η here in r²SCAN", "rows": ["O 109 (Zn4, was Zn5) 1.88 3.64 3.87 3.67 3.99 0.69", "Zn 41 (4 O) 2.52 -19.4 28.9 29.6 29.0 0.69", "Zn 49 (4 O) 2.57 -17.3 -14.5 -14.9 -15.1 0.92", "Zn 36 (5 O, was 4 O) 2.74 29.7 21.7 22.2 22.0 0.78", "Zn 65 (4 O) 2.92 -17.4 16.2 16.3 16.5 0.36", "O 111 (GaZn3) 2.94 -2.86 -3.14 -3.03 -3.25 0.24", "Zn 29 (4 O) 3.06 34.7 33.0 33.7 33.2 0.21", "O 135 (Zn4, was Zn5) 3.06 -2.65 -2.20 -2.08 -2.26 0.37", "O 78 (Zn4) 3.12 -2.10 2.03 2.00 2.05 0.72", "O 92 (GaZn3) 3.20 -3.40 -3.36 -3.21 -3.51 0.67", "O 112 (GaZn3) 3.21 1.92 -2.04 -1.96 -2.10 0.49", "O 144 (GaZn2) 3.23 4.14 3.57 3.33 3.69 0.51", "Zn 37 (4 O) 3.29 -13.8 -15.5 -15.8 -16.1 0.46", "Ga 7 (4 O, was 5 O) 3.33 15.2 19.5 19.6 20.4 0.40", "O 115 (Zn4) 3.33 2.47 1.30 1.19 1.38 0.60", "Zn 67 (5 O) 3.40 24.8 -19.4 -19.8 -20.1 0.95", "O 132 (GaZn3) 3.66 -3.34 3.27 3.13 3.39 0.95", "O 148 (GaZn3) 3.92 3.12 3.37 3.22 3.43 0.87", "Zn 60 (4 O) 3.95 17.6 13.7 13.9 14.1 0.20", "Ga 6 (4 O) 3.97 17.2 20.3 20.3 21.1 0.58", "O 87 (GaZn3) 3.99 2.85 -2.45 -2.36 -2.56 0.63"]}, "run_times": ["r²SCAN ground state, with core levels and field gradients, in VASP, 2 runs (150 to 151 atoms): 421 to 452 s each on 16 vCPUs (AMD EPYC).", "LAK ground state, with core levels and field gradients, in VASP (151 atoms): 505 s on 16 vCPUs (AMD EPYC).", "HSE06 ground state, with core levels and field gradients, in VASP (151 atoms): 1,774 s on 16 vCPUs (AMD EPYC)."]}